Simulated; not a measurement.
{"formula": "Co3Sn4", "space_group": "R-3m", "property": "altermagnetism and spin splitting", "method": {"name": "r²SCAN", "program": "dft", "known_error": "Its classing of a given order agreed with a second analysis for all 137 antiferromagnets in our tests, so it is as sure as the calculated order and structure."}, "notes": ["The values leave out spin–orbit coupling.", "The remaining notes are on the crystal's structure and ground state.", "r²SCAN puts the magnetic metals Cr, Fe and Co too low in energy beside many of their compounds, so one that has been made can seem unstable, most of all where that element is among its competing phases. r²SCAN puts grey tin, the reference for Sn, about 0.1 eV per atom too far below white tin, the metal (against the real difference in Mehl et al., arXiv:2010.07168). So a metal's formation energy can be about 0.1 eV too high for each Sn atom, as our fit to measured intermetallics also finds, with a wide scatter. That changes its energy above the hull only where elemental Sn is a competing phase.", "r²SCAN can give a metal moments that are too large, or that the real one lacks, and can choose the wrong order."], "caution": "The crystal's structure or ground state is in some doubt; see the notes after the results.", "structure": {"cell": {"a": 4.158, "c": 25.814}, "sites": [["Co", "3a", 0, 0, 0], ["Co", "6c", 0, 0, 0.0916], ["Sn", "6c", 0, 0, 0.2006], ["Sn", "6c", 0, 0, 0.3801]], "relaxed_in": "r²SCAN", "starting_structure": "a calculated one from the Alexandria database"}, "values": {"is_altermagnet": false, "largest_spin_moment_within_a_sphere_μB": 1.4}, "ground_state": {"method": "r²SCAN", "program": "dft", "energy_above_hull_meV_per_atom": 91, "magnetic_order": "antiferromagnetic"}, "notes_on_the_results": {"notes": ["In the calculated order, spins are parallel out to 4.16 Å, and opposed in all of the Co2–Co2 pairs at 4.56 Å and in none at 4.73 Å. An element's sites are numbered as they come in the structure. The real crystal's pattern can be another.", "It isn't an altermagnet, since a translation takes one spin's atoms to the other's, which makes the two spins' bands the same at every k-point. None of the orders that were searched is one.", "The remaining notes are on the crystal's structure and ground state.", "Another structure of this formula, one built by analogy with a form of Ni₃Sn₄, in space group C2/m, lies 20 meV per atom below the crystal."]}}